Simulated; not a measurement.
{"formula": "Rb2O2H2SeCl4", "space_group": "Cmc2_1", "property": "relaxed structure and formation energy", "method": {"name": "r²SCAN", "program": "dft", "known_error": "On oxides and halides in our tests, it missed measured formation enthalpies by 0.07 eV per atom and volumes by 1% on average. Its competing phases and elements may have used one too. Put on one zero, their energies agreed within 0.13 meV per atom in nine of ten, but about one magnetic run in fifty ended in another state."}, "notes": ["The hull is built from a list of measured and predicted phases of these elements, in the same method. Most of those were relaxed by a learned potential and then loosely by DFT, which in a few left the potential's cell as it was.", "A label such as O1 counts that element's sites, in the structure's order.", "Our list of phases has no other structure of this formula, so none was compared.", "The gap in r²SCAN is typically 20 to 30% too narrow, by our tests."], "structure": {"cell": {"a": 10.445, "b": 9.981, "c": 9.229}, "sites": [["Rb", "8b", 0.2141, 0.2411, 0], ["O", "4a", 0, 0.04, 0.9975], ["O", "4a", 0, 0.4546, 0.9498], ["H", "4a", 0, 0.0035, 0.4041], ["H", "4a", 0, 0.0331, 0.5663], ["Se", "4a", 0, 0.4876, 0.7785], ["Cl", "4a", 0, 0.2421, 0.7017], ["Cl", "4a", 0, 0.2654, 0.2897], ["Cl", "8b", 0.2376, 0.4955, 0.7492]], "relaxed_in": "r²SCAN", "before_relaxation": {"source": "a measured one from the Crystallography Open Database", "space_group": "Cmc2_1", "cell": {"a": 10.342, "b": 10.124, "c": 9.158}, "sites": [["Rb", "8b", 0.218, 0.2417, 0], ["O", "4a", 0, 0.0385, 0.9986], ["O", "4a", 0, 0.4613, 0.9521], ["H", "4a", 0, 0.009, 0.422], ["H", "4a", 0, 0.01, 0.5744], ["Se", "4a", 0, 0.49, 0.7776], ["Cl", "4a", 0, 0.2517, 0.7051], ["Cl", "4a", 0, 0.2662, 0.2878], ["Cl", "8b", 0.2387, 0.4967, 0.749]]}}, "values": {"formation_energy_eV_per_atom": -1.337, "energy_above_hull_meV_per_atom": 0, "cohesive_energy_eV_per_atom": 3.12, "band_gap_eV": 3.13, "gap_is_direct": false, "least_direct_gap_eV": 3.4, "density_g_per_cm3": 2.94, "volume_Å3_per_atom": 21.87, "magnetic_order": "none", "dimensions_of_bonding": 3, "is_polar": true, "nearest_neighbours_Å": {"O–H": 0.96, "O–Se": 1.62, "H–Cl": 2.43, "Se–Cl": 2.47, "Rb–O": 3.0}, "neighbours": {"Rb": "2 O at 3.00 and 3.12 Å and 8 Cl at 3.33 to 3.56 Å", "O1": "2 H at 0.96 and 0.97 Å (104° apart) and 2 Rb at 3.00 Å (Rb–O–Rb 96°)", "O2": "1 Se at 1.62 Å and 2 Rb at 3.12 Å", "H1": "1 O at 0.96 Å, facing 1 Cl at 2.82 Å (O–H···Cl 139°)", "H2": "1 O at 0.97 Å, facing 1 Cl at 2.43 Å (O–H···Cl 170°)", "Se": "1 O at 1.62 Å and 4 Cl (1 at 2.47, 2 at 2.50 and 1 at 2.55 Å) [SeOCl₄ square pyramid]", "Cl1": "1 H at 2.43 Å (bonded to another atom), 1 Se at 2.55 Å and 4 Rb (2 at 3.52 and 2 at 3.55 Å)", "Cl2 and Cl3": "1 Se at 2.47 to 2.50 Å and 4 Rb at 3.33 to 3.56 Å"}, "shortest_distances_of_other_pairs_Å": {"Rb–Se": 3.9}, "lowest_mixture_of_other_formulas": [{"formula": "Rb2SeCl6", "space_group": "Fm-3m", "share_of_atoms": 0.409, "formation_energy_eV_per_atom": -1.327, "structure_is_from": "the Materials Project"}, {"formula": "H2SeO3", "space_group": "P2_12_12_1", "share_of_atoms": 0.273, "formation_energy_eV_per_atom": -0.882, "structure_is_from": "the Materials Project"}, {"formula": "RbCl", "space_group": "Fm-3m", "share_of_atoms": 0.182, "formation_energy_eV_per_atom": -2.225, "structure_is_from": "the Materials Project"}, {"formula": "H2O", "space_group": "Cmc2_1", "share_of_atoms": 0.136, "formation_energy_eV_per_atom": -1.045, "structure_is_from": "the Materials Project"}], "energy_above_that_mixture_meV_per_atom": -7}, "measured": ["Measured at an unlisted temperature: a = 10.342 Å, b = 10.124 Å and c = 9.158 Å (Wu et al., Dalton Transactions, 2016; COD 7040836). The relaxed volume is 0.3% larger. In the measured cell, the relaxed fractional coordinates put every atom but H within 0.11 Å of its measured place, and every H within 0.25 Å. A measured place of H is often rough, above all where it was found with X-rays, which hardly see H and put it too near the atom that it is bonded to.", "Measured: volume 21.79 Å³/atom (296 K, diffraction)."], "notes_on_the_results": {"notes": ["DFT reaches this structure both by itself and after a learned potential has taken the relaxation's first steps. No distortion of lower symmetry was looked for, except any that an order of spins or orbitals brings, so the crystal may be unstable against one.", "The formation energy is relative to bcc Rb, O₂ molecules, H₂ molecules, trigonal Se and Cl₂ molecules.", "No moments survive from a start with parallel spins.", "The band gap is indirect, from the zone-boundary point k = (1, 0, 0) to the zone-boundary point k = (0.5, 0.5, 0). The least direct gap lies at the zone-boundary point k = (0.5, 0.5, 0). Here k is in the reciprocal axes of the conventional cell."]}, "run_times": {"relaxation_and_ground_state": ["r²SCAN single point, 2 runs (22 atoms, 32 k-points, spin-polarised): 51 s each on 4 vCPUs (AMD EPYC).", "r²SCAN single point (22 atoms, 96 k-points): 14 s on 16 vCPUs (AMD EPYC).", "r²SCAN relaxation (22 atoms, 32 k-points, 7 steps): 17 s on 16 vCPUs (AMD EPYC).", "r²SCAN relaxation (22 atoms, 16 k-points, 7 steps): 26 s on 4 vCPUs (AMD EPYC).", "r²SCAN single point with band energies, 2 runs (22 atoms, 32 k-points): 12 s (bands at 19 k-points) and 15 s (bands at 43 k-points) on 16 vCPUs (AMD EPYC).", "r²SCAN single point with band energies (22 atoms, 32 k-points, bands at 9 k-points): 29 s on 4 vCPUs (AMD EPYC).", "Together these used 26 vCPU-minutes."]}}